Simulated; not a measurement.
{"formula": "CeTcPO", "space_group": "P4/nmm", "property": "relaxed structure and formation energy", "method": {"name": "r²SCAN", "program": "dft", "known_error": "On compounds other than oxides and halides in our tests, it missed measured formation enthalpies by 0.06 eV per atom and volumes by 1.6% on average. Its competing phases and elements may have used any of our builds. Put on one zero, their energies agreed within 0.13 meV per atom in nine of ten, but about one magnetic run in fifty ended in another state."}, "notes": ["A learned potential took the relaxation's first steps, and DFT finished it. No distortion of lower symmetry was looked for, except any that an order of spins or orbitals brings, so the crystal may be unstable against one.", "The hull is built from a list of measured and predicted phases of these elements, in the same method. Most of those were relaxed by a learned potential and then loosely by DFT, which in a few left the potential's cell as it was.", "In our tests the cohesive energies of 22 transition metals missed by 0.4 eV per atom on average, and a compound carries its elements' errors in proportion.", "The density takes Tc's mass number as 98.", "The states at the Fermi level are averaged over about 0.1 eV.", "The formation energy is relative to fcc Ce, hcp Tc, black P (measured enthalpies usually start from red P or else from white P, which lies higher) and O₂ molecules.", "Our list of phases has no other structure of this formula, so none was compared.", "r²SCAN leaves the 4f electron of trivalent Ce at the Fermi level, which can make an insulator a metal. A partly filled 4f shell has several states in r²SCAN, and a calculation can end in one that is up to 0.1 eV per atom above the lowest.", "Technetium has no stable isotope, so this crystal is radioactive.", "r²SCAN can give a metal moments that are too large, or that the real one lacks, and can choose the wrong order.", "The moment on Ce is the spin alone, without the orbital moment, which opposes the spin and is usually larger."], "structure": {"origin_choice": 2, "cell": {"a": 3.985, "c": 8.27}, "sites": [["Ce", "2c", 0.25, 0.25, 0.3523], ["Tc", "2a", 0.75, 0.25, 0], ["P", "2c", 0.25, 0.25, 0.847], ["O", "2b", 0.75, 0.25, 0.5]], "relaxed_in": "r²SCAN", "before_relaxation": {"source": "a calculated one from the Alexandria database", "space_group": "P4/nmm", "origin_choice": 2, "cell": {"a": 4.012, "c": 8.171}, "sites": [["Ce", "2c", 0.25, 0.25, 0.3513], ["Tc", "2a", 0.75, 0.25, 0], ["P", "2c", 0.25, 0.25, 0.8448], ["O", "2b", 0.75, 0.25, 0.5]]}}, "values": {"formation_energy_eV_per_atom": -2.106, "energy_above_hull_meV_per_atom": 0, "cohesive_energy_eV_per_atom": 6.22, "band_gap_eV": 0.0, "states_at_fermi_level_per_eV_per_atom": 0.94, "unenhanced_sommerfeld_coefficient_mJ_per_K2_per_mol_of_atoms": 2.21, "density_g_per_cm3": 7.21, "volume_Å3_per_atom": 16.41, "magnetic_order": "ferromagnetic", "kind_of_order_is_decided_in_this_method": true, "net_moment_μB_per_formula_unit": 0.42, "dimensions_of_bonding": 3, "is_polar": false, "nearest_neighbours_Å": {"Ce–O": 2.34, "Tc–P": 2.36}, "neighbours": {"Ce": "4 O at 2.34 Å, 4 P at 3.26 Å and 4 Tc at 3.53 Å", "Tc": "4 P at 2.36 Å, 4 Tc at 2.82 Å and 4 Ce at 3.53 Å [TcP₄ tetrahedron, angles 107 to 115°]", "P": "4 Tc at 2.36 Å and 4 Ce at 3.26 Å", "O": "4 Ce at 2.34 Å"}, "shortest_distances_of_other_pairs_Å": {"Ce–Ce": 3.73}, "lowest_mixture_of_other_formulas": [{"formula": "CeTc2P2", "space_group": "I4/mmm", "share_of_atoms": 0.521, "formation_energy_eV_per_atom": -1.02, "structure_is_by_analogy": true}, {"formula": "Ce7O12", "space_group": "R-3", "share_of_atoms": 0.396, "formation_energy_eV_per_atom": -3.749, "structure_is_from": "the Materials Project"}, {"formula": "TcP", "space_group": "Pnma", "share_of_atoms": 0.083, "formation_energy_eV_per_atom": -0.633, "structure_is_by_analogy": true}], "energy_above_that_mixture_meV_per_atom": -38}, "notes_on_the_results": {"notes": ["Through its 4 P and 4 O, Ce shares faces with 4 Ce, edges with 4 Ce and 4 Tc, and corners with 4 Ce and 8 Tc. Through its 4 P, Tc shares edges with 4 Ce and 4 Tc, and corners with 8 Ce and 4 Tc (Tc–P–Tc 115°).", "The relaxed crystal is itself among the listed phases, one from OQMD."]}, "run_times": {"relaxation_and_ground_state": ["The learned potential PET-MAD, first guess at the structure, which DFT may not use (8 atoms): 16 s on 4 vCPUs (Intel Xeon).", "r²SCAN single point, 7 runs (8 atoms): from 11 s (294 k-points, light settings) to 44 s (648 k-points, spin-polarised) on 4 vCPUs (Intel Xeon), summing to 2.6 min.", "r²SCAN single point, 7 runs (spin-polarised): from 6 s (16 atoms, 196 k-points, light settings) to 5.1 min (32 atoms, 256 k-points) on 16 vCPUs, summing to 8.8 min.", "r²SCAN relaxation (8 atoms, 294 k-points, spin-polarised, 8 steps): 16 s on 16 vCPUs (Intel Xeon).", "r²SCAN single point (8 atoms, 294 k-points, spin-polarised, light settings): 2.4 min on 4 vCPUs (Intel Xeon).", "r²SCAN single point (16 atoms, 196 k-points, spin-polarised, light settings): 26 s on 16 vCPUs (Intel Xeon).", "r²SCAN single point with band energies (8 atoms, 1,024 k-points, bands at 164 k-points, spin-polarised): 31 s on 16 vCPUs (Intel Xeon).", "Together these used 3.0 vCPU-hours."]}}